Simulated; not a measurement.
{"formula": "K2BaSnTe4", "space_group": "I-42m", "property": "Mössbauer parameters", "of": {"nucleus": "119Sn"}, "method": {"name": "r²SCAN+rVV10", "program": "dft", "known_error": "In our tests its isomer shifts missed 27 measured ones by 0.12 mm/s on average, and its splittings were typically a quarter off, and too large for tin(II)."}, "notes": ["The parameters are for atoms at rest. Velocities are for the γ ray of 23.87 keV. The splitting has the sign of eQVzz, for the excited level's tabulated quadrupole moment Q of −132 mb (Stone, IAEA, INDC(NDS)-0833, 2021).", "The isomer shift is against CaSnO₃ or SnO₂, from the density at the nucleus by a straight line that is fitted to the measured shifts of 27 sites. How well it ranks similar crystals hasn't been tested.", "Spin–orbit coupling is left out, which can move the gradients at and beside Sn and Te. In our tests it moved some heavy elements' by next to nothing, and Bi's in Bi₂Se₃ by over half.", "The remaining notes are on the crystal's structure and ground state.", "Without spin–orbit coupling, a narrow gap in r²SCAN+rVV10 of a compound of Sb, Te, Hg or Tl can be too wide as well as too narrow."], "values": {"sites": {"Sn": {"isomer_shift_mm_per_s": 1.79, "quadrupole_splitting_mm_per_s": -0.03, "Vzz_1e21_V_per_m2": 0.41, "asymmetry": 0, "Vzz_axis": "along c"}}}, "structure": {"cell": {"a": 8.402, "c": 8.339}, "sites": [["K", "4c", 0, 0.5, 0], ["Ba", "2a", 0, 0, 0], ["Sn", "2b", 0, 0, 0.5], ["Te", "8i", 0.1925, 0.1925, 0.3082]], "relaxed_in": "r²SCAN+rVV10", "starting_structure": "a calculated one from the Materials Project"}, "ground_state": {"method": "r²SCAN+rVV10", "program": "dft", "energy_above_hull_meV_per_atom": 2, "magnetic_order": "none"}, "notes_on_the_results": {"notes": ["By Löwdin's projections, Sn's valence shell holds 1.36 s and 2.30 p electrons, of which the p orbital along the axis of Vzz holds 0.75 electrons, and the two across it 0.77 each on average. These counts move charge from anions to cations, so they compare only between sites with like neighbours, and to about 0.03 electron. In our tests an imbalance of under 0.2 electron followed the gradient poorly. In a few test crystals an s electron was worth about +3.6 mm/s of shift, and a p electron −0.4."]}, "run_times": {"this_property": ["r²SCAN+rVV10 single point with electric field gradients (8 atoms, 5×5×5 k-mesh): 23 s on 4 vCPUs (Intel Xeon).", "r²SCAN+rVV10 single point (8 atoms, 5×5×5 k-mesh): 34 s on 4 vCPUs (Intel Xeon).", "Together these used 3.8 vCPU-minutes."]}}